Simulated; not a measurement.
{"formula": "MnCo3Pt4", "space_group": "Pmma", "property": "magnetic ground state among collinear orders", "method": {"name": "r²SCAN", "program": "dft", "known_error": "On metals of V to Ni other than oxides and halides in our tests, it told rightly whether a magnet has a net moment or is an antiferromagnet in 82 of 96, made strong magnets' net moments 14% too large on average, and gave moments to 13 of 22 that have no magnetic order. Its competing phases and elements may have used any of our builds. Put on one zero, their energies agreed within 0.13 meV per atom in nine of ten, but about one magnetic run in fifty ended in another state."}, "notes": ["The moments are spins alone, and a site's is that within a sphere whose radius is about 0.4 of its atom's shortest bond.", "A label such as Co1 counts that element's sites, in the structure's order.", "The values with spin–orbit coupling rest on a further run, with no atom moved and the spins started along c. All the others leave it out.", "Moments that are too large can reverse the polarisation's sign, as they do in iron.", "r²SCAN puts the magnetic metals Cr, Fe and Co too low in energy beside many of their compounds, so one that has been made can seem unstable, most of all where that element is among its competing phases.", "In our tests r²SCAN made most magnetic metals' net moments too large, a few by over half. A weak moment can be several times too large, and even a large one may not be real."], "caution": "Some of these results are doubtful; see the notes after them.", "values": {"magnetic_order": "ferromagnetic", "kind_of_order_is_decided_in_this_method": true, "net_moment_μB_per_formula_unit": 11.09, "magnetisation_T": 1.18, "site_moments_μB": {"Mn": 3.8, "Co1": 2.1, "Co2": 2.14, "Co3": 2.25, "Pt1": 0.33, "Pt2": 0.3}, "spin_polarisation_at_fermi_level_percent": -25, "with_spin_orbit": {"sizes_of_spin_moments_μB": {"Mn": 3.8, "Co": {"from": 2.11, "to": 2.26}, "Pt": 0.33}, "net_spin_moment_μB_per_formula_unit": 11.2}, "without_it_on_the_same_k_points": {"sizes_of_spin_moments_μB": {"Mn": 3.82, "Co": {"from": 2.12, "to": 2.27}, "Pt": 0.34}, "net_spin_moment_μB_per_formula_unit": 11.27}, "list_of_orders": [{"order": "parallel spins", "energy_meV_per_magnetic_atom": 0}, {"order": "spins opposed in none of the Co1–Co3 pairs at 2.68 Å, none of the Co1–Mn pairs at 2.70 Å, none of the Co2–Co3 pairs at 2.70 Å and all of the Co2–Mn pairs at 3.72 Å", "energy_meV_per_magnetic_atom": 16.4}, {"order": "spins opposed in none of the Co1–Co3 pairs at 2.68 Å, half of the Co1–Mn pairs at 2.70 Å, half of the Co2–Co3 pairs at 2.70 Å and none of the Co2–Mn pairs at 3.72 Å", "energy_meV_per_magnetic_atom": 62}, {"order": "spins opposed in all of the Co1–Co3 pairs at 2.68 Å, all of the Co1–Mn pairs at 2.70 Å, none of the Co2–Co3 pairs at 2.70 Å and none of the Co2–Mn pairs at 3.72 Å", "energy_meV_per_magnetic_atom": 66}, {"order": "Co opposed to Mn (spins opposed in none of the Co1–Co3 pairs at 2.68 Å, all of the Co1–Mn pairs at 2.70 Å, none of the Co2–Co3 pairs at 2.70 Å and all of the Co2–Mn pairs at 3.72 Å)", "energy_meV_per_magnetic_atom": 87}]}, "structure": {"cell": {"a": 8.743, "b": 5.401, "c": 4.634}, "sites": [["Mn", "2a", 0, 0, 0], ["Co", "2b", 0, 0.5, 0], ["Co", "2e", 0.25, 0, 0.3491], ["Co", "2f", 0.25, 0.5, 0.3333], ["Pt", "4h", 0, 0.2535, 0.5], ["Pt", "4k", 0.25, 0.253, 0.8489]], "relaxed_in": "r²SCAN", "starting_structure": "a calculated one from the Alexandria database"}, "ground_state": {"method": "r²SCAN", "program": "dft", "energy_above_hull_meV_per_atom": 61}, "notes_on_the_results": {"notes": ["By their coarse meshes of k-points, the list's energies can be several meV off.", "The polarisation is averaged over about 0.1 eV, and is negative since it favours the minority spin.", "This is the lowest state found from 40 collinear starts. The list's distances and energies, per Mn or Co atom, are from rougher runs with fewer k-points, on the structure relaxed from parallel spins. With the two compared states relaxed and with the full k-points, the best other state lies 7.7 meV per Mn or Co atom higher. The list leaves out further states, from +68 up."]}}